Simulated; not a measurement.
{"formula": "HfNiRhZn", "space_group": "I-4m2", "property": "plasma frequency and Fermi velocity", "method": {"name": "r²SCAN", "program": "The DFT code and BoltzTraP2 26.3.1", "known_error": "In our tests on 28 metals, its plasma frequencies missed the measured ones by 13% in the median and were mostly too high, most of all in the magnets Fe and FeSn, at 1.7 and 2.6 times the measured."}, "notes": ["BoltzTraP2 interpolated the bands from 301 irreducible k-points. The sums over the Fermi surface are at 300 K, without spin–orbit coupling. The plasma frequency is Drude's, unscreened. All electrons are taken to have one mean free path λ, which isn't calculated. Correlations that make electrons heavier are left out."], "values": {"plasma_frequency_eV": 4.89, "rms_fermi_velocity_1e5_m_per_s": 6.56, "resistivity_times_mean_free_path_1e-16_ohm_m2": 13.7, "lowest_plasma_frequency_eV": 2.8, "highest_plasma_frequency_eV": 7.48, "resistivity_times_mean_free_path_along_best_axis_1e-16_ohm_m2": 5.83, "resistivity_times_mean_free_path_along_worst_axis_1e-16_ohm_m2": 42.4}, "structure": {"cell": {"a": 4.062, "c": 6.988}, "sites": [["Hf", "2a", 0, 0, 0], ["Ni", "2c", 0, 0.5, 0.25], ["Rh", "2d", 0, 0.5, 0.75], ["Zn", "2b", 0, 0, 0.5]], "relaxed_in": "r²SCAN", "starting_structure": "a calculated one from the Alexandria database"}, "ground_state": {"method": "r²SCAN", "program": "dft", "energy_above_hull_meV_per_atom": 46, "magnetic_order": "none"}, "notes_on_the_results": {"notes": ["The plasma frequency is 2.80 eV in the ab plane and 7.48 along c, with a root mean square of 4.89. On their own k-mesh, these sums have 0.31 states per eV and atom at the Fermi level.", "The resistivity times λ is 42.4 × 10⁻¹⁶ Ω m² in the ab plane and 5.83 along c, with a harmonic mean of 13.7."]}, "run_times": {"this_property": ["r²SCAN single point with band energies, 3 runs (4 atoms, 800 k-points): from 16 s (bands at 163 k-points) to 21 s (bands at 320 k-points) on 4 vCPUs (AMD EPYC), summing to 58 s.", "BoltzTraP2, band interpolation and Boltzmann transport, 2 runs (4 atoms, 4 bands): 8 s (163 irreducible k-points) and 8 s (301 irreducible k-points) on 4 vCPUs (Intel Xeon).", "Together these used 4.9 vCPU-minutes."]}}